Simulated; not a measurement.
{"defect": "N in place of Si", "passivant": "H", "place": "3.9 Å into the Si from interface 1, Si(001) under Si₄O₅N₂", "stack": "Si₄O₅N₂ on Si(001)", "series": ["H beside an impurity on one Si site of Si (at Si94) in a stack of Si₄O₅N₂ on Si(001), by the impurity", "H beside N on the Si site of Si in a stack of Si₄O₅N₂ on Si(001), by its depth at interface 1, Si(001) under Si₄O₅N₂"], "model": "The clean cell has 236 atoms and is 11.5 × 11.5 Å in the plane. It repeats 18 Å of Si and 11 Å of amorphous Si₄O₅N₂, with no vacuum. In the plane the Si has r²SCAN's lattice constant (a = 5.444 Å). The film is one small, fully bonded network of about 2.4 g/cm³, which stands in for the glass. The channel's atoms with one, two and three bonds to O or N number 4, 4 and 1 at interface 1, and 4, 5 and 3 at interface 2. The cell is one of 48 networks that were annealed by switching bonds under a model of springs, with six H atoms on chosen sorts of site. The learned potential PET-MAD relaxed the lowest, and r²SCAN chose among eight for a low energy, a clean gap, a small field in the channel and a usual density. The cell was aged until 47 anneals and pushes with PET-MAD proposed nothing that r²SCAN put 0.01 eV lower. r²SCAN then relaxed its atoms and its period. A real interface has many local structures, and this is only one.", "method": "Plane-wave PAW DFT in our DFT code, with waves that fade out about a cutoff of 510 eV and end at 561, the one k-point (¼, ¼, ¼) and 0.01 eV of Gaussian smearing. The meta-GGA r²SCAN and the screened hybrid HSE06 each relaxed all the atoms, at a fixed lattice. The learned potential PET-MAD, which knows no charge, relaxed 48 starts of the bare defect and 80 with the passivant, and proposed their forms. Rough neutral single points, and then the relaxed states' orbitals, suggested which charges could be stable with the Fermi level between about -0.3 and 1.4 eV on HSE06's scale below. No charge past ±4 was tried, nor past ±2 in a cell that differs from the clean one only by an O atom or an added H. r²SCAN relaxed the likeliest forms, and any that were built by rule, with the charge +1, 0 or −1 when bare and +2, +1, 0, −1 or −2 with the passivant. In each charge that the bare defect or the passivated one held, it also relaxed any new form among the lowest two that another learned potential found from those forms and 32 or more distortions. For the bare and the passivated defect that search had two rounds, whose starts and forms are counted together, repeats included. The second had more and other distortions, and handed up to twice as many forms to r²SCAN. HSE06 relaxed the lowest of them, and further starts. Each charge's lowest state was then solved again with a free spin and a search for lower electronic states. A charge counts only if it stays at the defect, and its periodic images are removed by this study's own solution of Komsa and Pasquarello's model for layered dielectrics. The single points are only of the charges that HSE06 holds. So small a cell can't show a shallow level. A layer's band edges are calculated apart, in the same functional on a k-mesh, and lined up by the potential at its inner atoms. They are the bulk material's, and lack a thin layer's confinement, though a monolayer's are those of the lone sheet. A crystal's have r²SCAN's shift from spin–orbit coupling, which nothing else has, and a glass's lie in the tails of its bands. No energy has vibrations or temperature.", "known_errors": "Against 10 measured activation energies of H₂'s reaction with dangling bonds and of the H's loss, with zero-point terms, HSE06 was 0.35 eV off on average (16% of their size). That missed our marks, but beat predicting no change between like cases. The others' mean misses were: HISS 0.36 eV (17%), r²SCAN 0.39 eV (18%). At the Si and Ge of a channel, its barriers counted from H₂ in the gas were on average 0.33 eV too low (21%), and its energies to free an H atom 0.48 eV too high (18%). Some of the measured barriers count from H₂ dissolved in the oxide, which could move that first error by 0.1 eV (6%) either way. Those are all in Si, SiGe, SiC or SiO₂, and no other material's, passivant's or step's energy was checked. r²SCAN's anharmonic X–H stretches were on average 2.6% from 12 measured ones, some of them on free surfaces. That failed our check, as it did no better between like cases than predicting no change. Against 10 measured levels of dangling bonds at Si and SiC under SiO₂, HSE06 was 0.58 eV off on average (28% of the gap). That failed our check, as it did no better between like cases than predicting no change. On Si its +1/0 levels were on average 0.31 eV too low (28%), and its 0/−1 levels 0.13 eV too high (12%). On SiC those of a C adatom over a second-layer C, which may not be the measured centre, were 2.01 eV too high (62%). Against 46 measured levels of main-group defects in bulk crystals, placed in the middle of such stacks' channels, HSE06 gave a value for 43, and was 0.13 eV off on average (7% of the gap). That missed our marks, but beat predicting no change between like cases. Against 24 measured levels of transition metals placed likewise, HSE06 was 0.18 eV off on average (13% of the gap). That passed our check. Against 9 measured levels in insulators, which are less surely assigned, HSE06 gave a value for 7, and was 0.54 eV off on average (8% of the insulator's calculated gap), mostly too low. That missed our marks, but beat predicting no change between like cases. Against 36 measured valence offsets at insulators, HSE06 was 0.73 eV off on average (36% of their size), mostly too low. That missed our marks, but beat predicting no change between like cases. HSE06's isotropic hyperfine couplings were a median of 22% from 9 measured ones. That missed our marks, but beat predicting no change between like cases. A 4×4 k-mesh moved r²SCAN's formation energies of seven defects by up to 0.03 eV (about 1%) in a stack on Si that is 12 Å wide, and a Si vacancy's by 0.18 eV (about 5%) in one of 11 Å. The search for forms had one round unless the method says two, and it can miss a lower one, above all in a glass. After one round, a harder search put some charge over 0.1 eV lower in r²SCAN in 18 of 70 random defects, by 0.55 eV on average (19% of those formation energies) and up to 1.3. After two, a third round did so in 8 of 50 others, by 0.47 eV on average (23% of those formation energies) and up to 1.0. A state with fewer than two unpaired electrons had our DFT code's light search for lower electronic states, and its standard one lowered none of 180 such states. In 139 defects, VASP's r²SCAN levels on the same structures differed by 0.02 eV on average (0.8% of the first layer's HSE06 gap). In 73 cases drawn at random, a wider search from another seed found a passivated form over 0.1 eV lower in r²SCAN for 21, by up to 3.44 eV (74% of its binding energy). In 69 cases, VASP's r²SCAN binding energy on the same structures differed by 0.03 eV on average (0.5%).", "notes": ["The lone interstitial: In HSE06's charge +1 it brings the new bonds Si75–H237 and Si84–H237. In HSE06's charge −1 it brings the new bond Si75–H237.", "With the passivant: None of the other charges that were tried gave HSE06 a deep level in that range. This cell can't show a shallow level.", "The interstitial H that some binding energies count from isn't at the named place in every charge. In HSE06 its charge −1 lies 7.4 Å into the Si."], "conventions": "Edges, levels and orbitals count from each functional's own valence edge of Si, where that layer comes nearest to the bare defect, though a lone interstitial inside that layer counts from the edge at its own place. A built-in field makes that edge vary with depth, which moves any energy that changes the charge. A binding energy is what it takes to remove the passivant, and a reaction energy is negative where passivation gives energy off. An energy at an edge or at mid-gap has the Fermi level there in Si, and each defect in its lowest held charge. Atoms keep their numbers in the clean stack, added ones follow those, and z runs across the layers. Each near atom is at its periodic image nearest the defect, so a bond may cross the cell's edge. An IAO charge is an atom's charge in our DFT code's intrinsic atomic orbitals.", "band_edges_eV": {"HSE06": {"Si": {"valence": 0.0, "conduction": 1.13}, "amorphous Si₄O₅N₂": {"valence": -2.5, "conduction": 3.5}}, "HISS": {"Si": {"valence": 0.0, "conduction": 1.41}, "amorphous Si₄O₅N₂": {"valence": -2.83, "conduction": 4.03}}, "TASK": {"Si": {"valence": 0.0, "conduction": 1.0}, "amorphous Si₄O₅N₂": {"valence": -2.39, "conduction": 4.24}}, "r²SCAN": {"Si": {"valence": 0.0, "conduction": 0.76}, "amorphous Si₄O₅N₂": {"valence": -2.11, "conduction": 2.93}}, "G₀W₀ from HSE06, in the bulk crystal, on HSE06's scale, with no like correction to the defect's levels": {"known_error": "G₀W₀'s edges aren't shown to be better than the hybrids'. It has no vertex terms or vibrations, its gap of Si is 1.41 eV, or 26% over the 1.12 measured at room temperature, and a start from r²SCAN made seven crystals' gaps 6 to 15% narrower.", "Si": {"valence": -0.55, "conduction": 0.86}}}, "binding_energy_eV": {"against a free H atom": {"with both in charge 0": {"HSE06": 3.19, "HISS": 3.28, "r²SCAN": 3.19}, "at the valence edge": {"HSE06": 3.0, "HISS": 2.99, "r²SCAN": 3.19}, "at mid-gap": {"HSE06": 3.19, "HISS": 3.28, "r²SCAN": 3.19}, "at the conduction edge": {"HSE06": 2.98, "HISS": 3.11, "r²SCAN": 3.11}}, "against interstitial H, as found at one place 5.5 Å into the Si": {"at the valence edge, where HSE06 gives that the charge +1": {"HSE06": 1.45, "r²SCAN": 1.77}, "at mid-gap, where HSE06 gives that the charge +1": {"HSE06": 2.19, "r²SCAN": 2.15}, "at the conduction edge, where HSE06 gives that the charge −1": {"HSE06": 1.96, "r²SCAN": 2.14}}}, "reaction_energy_at_mid-gap_eV": {"exchanging atoms with H₂ molecules": {"HSE06": -0.92, "HISS": -1.01, "r²SCAN": -0.86}}, "effect on the gap of Si": {"bare, it has a deep level in the gap; with the passivant, it is neutral across the gap": ["HSE06", "HISS", "r²SCAN"]}, "lowest_held_charges_as_the_Fermi_level_rises_through_that_gap": {"bare": {"HSE06": ["+1", "0", "−1"], "HISS": ["+1", "0", "−1"], "TASK": ["0", "−1"], "r²SCAN": ["0", "−1"]}, "passivated": {"HSE06": ["0"], "HISS": ["0"], "r²SCAN": ["0"]}}, "charge_transition_levels_eV": {"bare": {"+1/0": {"HSE06": 0.18, "HISS": 0.29, "TASK": -0.09, "r²SCAN": -0.08}, "0/−1": {"HSE06": 0.92, "HISS": 1.24, "TASK": 0.76, "r²SCAN": 0.68}}, "passivated": "No deep level was found."}, "agreement_of_the_functionals": {"spread_of_the_binding_energy_at_mid-gap": "0.09 eV, or 3% of HSE06's binding energy", "all_give_the_reaction_with_the_elements_one_sign": true, "all_give_one_effect_on_the_gap": true}, "bare_at_mid-gap_in_HSE06": [{"charge": "0", "net_spin_moment_mu_B": 1, "atoms": [{"atom": "N237", "bonds_angstrom": {"Si84": 1.836, "Si104": 1.846, "Si82": 1.858}, "bond_angles_degrees": [116.9, 118.8, 118.8], "iao_charge": -0.95}, {"atom": "Si102", "bonds_angstrom": {"Si110": 2.338, "Si111": 2.359, "Si95": 2.369}, "bond_angles_degrees": [96.3, 96.9, 124.2], "iao_charge": -0.12, "iao_charge_in_the_clean_stack": -0.08}], "new_bonds_angstrom": {"Si82–N237": 1.86, "Si84–N237": 1.84, "Si104–N237": 1.85}, "largest_move_of_a_host_atom_angstrom": {"within 5 Å": 0.42, "beyond": 0.16}, "hirshfeld_spins": {"Si102": 0.51}, "hyperfine_couplings_MHz": [{"atom": "Si102", "isotope": "Si-29", "isotropic": -295.8, "principal_values": [-425.1, -233.1, -229.4]}, {"atom": "Si114", "isotope": "Si-29", "isotropic": -52.2, "principal_values": [-64.4, -47.0, -45.4]}, {"atom": "Si109", "isotope": "Si-29", "isotropic": -47.0, "principal_values": [-57.5, -42.4, -40.9]}, {"atom": "N237", "isotope": "N-14", "isotropic": 22.5, "principal_values": [20.1, 20.1, 27.4]}], "localised_orbitals": [{"eV": 1.23, "spin": "down", "filling": 0.0, "share_on_the_near_atoms": 0.55, "largest_shares": {"Si102": 0.29, "N237": 0.06}}], "included_correction_for_periodic_images_eV": 0.0}], "passivated_in_HSE06": [{"charge": "0", "net_spin_moment_mu_B": 0, "atoms": [{"atom": "N237", "bonds_angstrom": {"Si84": 1.826, "Si104": 1.846, "Si82": 1.847}, "bond_angles_degrees": [117.7, 119.5, 120.2], "iao_charge": -0.96}, {"atom": "H238", "bonds_angstrom": {"Si102": 1.478}, "iao_charge": -0.09}], "new_bonds_angstrom": {"Si82–N237": 1.85, "Si84–N237": 1.83, "Si102–H238": 1.48, "Si104–N237": 1.85}, "largest_move_of_a_host_atom_angstrom": {"within 5 Å": 0.42, "beyond": 0.18}, "included_correction_for_periodic_images_eV": 0.0, "near_atoms_angstrom": {"H238": [-0.04, -0.69, 0.9], "N237": [0.04, 0.69, -0.9], "Si104": [0.05, 1.87, 0.52], "Si82": [-1.56, 0.3, -1.75], "Si84": [1.62, 0.35, -1.74], "Si102": [0.04, -2.13, 1.24], "Si112": [-1.83, 2.16, 1.98], "Si113": [1.86, 2.0, 2.26], "O207": [1.62, 0.63, 3.18], "Si95": [0.02, -3.69, -0.56], "Si110": [-2.07, -2.66, 2.1], "Si97": [-0.02, 3.99, -0.53], "Si75": [1.81, -1.6, -3.21], "Si74": [-1.83, -1.69, -3.16], "Si111": [2.13, -2.71, 2.11], "Si76": [-1.9, 2.08, -3.26], "Si77": [1.89, 2.09, -3.3], "O224": [-2.38, -1.67, 3.37], "O223": [-0.27, -0.81, 4.6]}}], "hydrogen's_vibrations_in_r²SCAN": {"charge": "0", "stretches_with_only_that_bond's_atoms_moving_per_cm": [{"bond": "Si102–H238", "length_angstrom": 1.479, "with_H": {"harmonic": 2231, "anharmonic_fundamental": 2154}, "with_D": {"harmonic": 1605, "anharmonic_fundamental": 1565}}], "harmonic_modes_of_its_H_with_all_other_atoms_held_per_cm": [513, 599, 2200], "their_zero_point_energy_eV": {"H": 0.205, "D": 0.145}}, "higher_forms_with_the_passivant": {"charge 0": {"r²SCAN": [{"eV_higher": 0.2, "net_spin_moment_mu_B": 0, "new_bonds_angstrom": {"Si82–H238": 1.47, "Si84–N237": 1.85, "Si102–N237": 1.86, "Si104–N237": 1.84}}, {"eV_higher": 0.57, "net_spin_moment_mu_B": 0, "new_bonds_angstrom": {"Si82–N237": 1.84, "Si84–N237": 1.84, "Si102–N237": 1.88, "Si104–H238": 1.47}}, {"eV_higher": 0.71, "net_spin_moment_mu_B": 0, "new_bonds_angstrom": {"Si82–N237": 2.01, "Si84–N237": 1.95, "Si104–N237": 1.98, "N237–H238": 1.09}}, {"eV_higher": 0.89, "net_spin_moment_mu_B": 0, "new_bonds_angstrom": {"Si84–N237": 1.8, "Si104–N237": 1.8, "N237–H238": 1.04}}, {"eV_higher": 0.98, "net_spin_moment_mu_B": 0, "new_bonds_angstrom": {"Si102–N237": 1.8, "Si104–N237": 1.81, "N237–H238": 1.03}}, {"eV_higher": 1.53, "net_spin_moment_mu_B": 0, "new_bonds_angstrom": {"Si82–N237": 2.06, "Si102–N237": 2.02, "Si104–N237": 1.99, "N237–H238": 1.03}}, {"eV_higher": 2.19, "net_spin_moment_mu_B": 0, "new_bonds_angstrom": {"Si84–N237": 1.86, "Si102–N237": 1.85, "Si104–N237": 1.81, "O207–H238": 0.99}}]}}, "run_times": ["r²SCAN relaxation in our DFT code, 33 runs (236 to 237 atoms): 60 to 641 s each on 16 vCPUs (AMD EPYC, AMD EPYC 9755, AMD EPYC 9R45, Intel Xeon, Intel Xeon 6975P-C).", "search of the defect's forms with the learned potential PET-MAD, 6 runs (236 to 237 atoms): 259 to 430 s each on 16 vCPUs (AMD EPYC, Intel Xeon).", "r²SCAN single point with a search for lower states in our DFT code, 4 runs (236 to 237 atoms): 93 to 255 s each on 16 vCPUs (AMD EPYC, Intel Xeon).", "r²SCAN rough single points on the proposed forms in our DFT code, 21 runs (236 to 237 atoms): 32 to 196 s each on 16 vCPUs (AMD EPYC, AMD EPYC 9755, Intel Xeon, Intel Xeon 6975P-C, Intel Xeon Platinum 8488C).", "r²SCAN relaxation in our DFT code, 68 runs (236 to 237 atoms): 9 to 29 s each on one H100.", "relaxations with a learned potential, and not DFT, 20 runs (236 to 237 atoms): 4 to 9 s each on one shared H100.", "r²SCAN single point with a search for lower states in our DFT code, 7 runs (236 to 237 atoms): 10 to 31 s each on one H100.", "HSE06 relaxation in our DFT code, 4 runs (236 to 237 atoms): 244 to 1,183 s each on 16 vCPUs (AMD EPYC, Intel Xeon).", "HSE06 single point with a search for lower states in our DFT code (236 atoms): 29 s on one H200.", "HSE06 relaxation in our DFT code, 10 runs (236 to 237 atoms): 14 to 26 s each on one H100.", "HSE06 single point with a search for lower states in our DFT code, 4 runs (236 to 237 atoms): 34 to 43 s each on one H100.", "HISS single point with a search for lower states in our DFT code, 4 runs (236 to 237 atoms): 48 to 70 s each on one H100.", "HISS single point with a search for lower states in our DFT code (236 atoms): 48 s on one H200.", "TASK single point with a search for lower states in our DFT code, 3 runs (236 atoms): 13 to 16 s each on one H100.", "TASK single point with a search for lower states in our DFT code (236 atoms): 90 s on 16 vCPUs (AMD EPYC).", "r²SCAN displacements of hydrogen in our DFT code (237 atoms): 629 s on 16 vCPUs (Intel Xeon Platinum 8375C).", "HSE06 single point with a search for lower states in our DFT code, 3 runs (237 atoms): 713 to 1,080 s each on 32 vCPUs (Intel Xeon)."]}